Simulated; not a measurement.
{"formula": "SrO", "space_group": "Pm-3m", "property": "electronic permittivity and Born charges", "method": {"name": "HSE06 perturbation theory, with the ions held, on the structure from r²SCAN", "program": "dft", "known_error": "In our tests of HSE06 on 19 crystals without moments, the electronic permittivity was typically 2% from the measured one, and at worst 35% too low."}, "notes": ["The indices and the reflectance, at normal incidence, hold well below the gap and above the vibrations, and the polarisability is by Clausius and Mossotti's relation.", "The structure's stability wasn't tested in HSE06.", "The remaining notes are on the crystal's structure and ground state.", "The gap in r²SCAN is typically 20 to 30% too narrow, by our tests."], "structure": {"cell": {"a": 3.103}, "sites": [["Sr", "1a", 0, 0, 0], ["O", "1b", 0.5, 0.5, 0.5]], "relaxed_in": "r²SCAN", "starting_structure": "a calculated one from the Open Quantum Materials Database"}, "values": {"electronic_permittivity": 3.9, "refractive_index": 1.98, "principal_refractive_indices": [1.975, 1.975, 1.975], "birefringence": 0.0, "reflectance_below_the_gap": 0.107, "electronic_polarisability_Å3_per_formula_unit": 3.51, "electronic_permittivity_tensor": [[3.9, 0, 0], [0, 3.9, 0], [0, 0, 3.9]], "born_charges_e": [{"site": "Sr", "mean": 2.54}, {"site": "O", "mean": -2.54}]}, "measured": ["Measured on SrO (NaCl type, Fm-3m): electronic permittivity 3.31.", "Measured on SrO (Fm-3m): refractive index 1.87 (average index).", "Measured on SrO (Fm-3m): refractive index 1.87 (at 589.3 nm, 293 K)."], "ground_state": {"method": "r²SCAN", "program": "dft", "energy_above_hull_meV_per_atom": 381, "magnetic_order": "none"}, "notes_on_the_results": {"notes": ["The remaining notes are on the crystal's structure and ground state.", "The crystal lies 381 meV per atom above another structure of this formula, a measured one (COD 7200689) in space group Fm-3m."]}, "run_times": {"this_property": ["HSE06 single point (2 atoms, 5×5×5 k-mesh): 4 s on 16 vCPUs (AMD EPYC).", "HSE06 DFPT permittivity and Born charges with their ground state (2 atoms, 5×5×5 k-mesh, 6×6×6 k-mesh for the field's response in a reduced basis, 10×10×10 k-mesh for the sum of the electric susceptibility, 4×4×4 k-mesh for the exact exchange in that response): 29 s on 16 vCPUs (AMD EPYC).", "Together these used 8.8 vCPU-minutes."]}}